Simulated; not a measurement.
{"formula": "Cs2Hg3Sn2S8", "space_group": "P-1", "property": "electric field gradients and quadrupole couplings", "method": {"name": "r²SCAN+rVV10", "program": "dft", "known_error": "These runs use's own PAW data, which differ from the ground state's."}, "notes": ["The gradients are for atoms at rest. Vzz is the tensor's principal value of largest size. A coupling is the size of eQVzz/h, for the isotope's tabulated quadrupole moment Q (Stone, IAEA, INDC(NDS)-0833, 2021). A site's number counts its element's sites in the structure's order.", "Spin–orbit coupling is left out, which can move the gradients at and beside Hg and Sn. In our tests it moved some heavy elements' by next to nothing, and Bi's in Bi₂Se₃ by over half.", "The remaining notes are on the crystal's structure and ground state.", "The gap in r²SCAN+rVV10 is typically 20 to 30% too narrow, by our tests."], "structure": {"cell": {"a": 6.818, "b": 7.895, "c": 9.124, "alpha": 107.66, "beta": 92.71, "gamma": 109.44}, "sites": [["Cs", "2i", 0.3877, 0.5423, 0.7524], ["Hg", "1a", 0, 0, 0], ["Hg", "2i", 0.1652, 0.9135, 0.622], ["Sn", "2i", 0.2432, 0.8328, 0.2379], ["S", "2i", -0.0068, 0.6987, -0.0036], ["S", "2i", 0.1662, 0.6364, 0.3982], ["S", "2i", 0.2272, 0.1362, 0.3842], ["S", "2i", 0.4245, 0.1385, 0.8507]], "relaxed_in": "r²SCAN+rVV10", "starting_structure": "a calculated one from the Materials Project"}, "values": {"sites": {"Cs": {"Vzz_1e21_V_per_m2": -2.24, "asymmetry": 0.25, "isotope": "133Cs", "quadrupole_coupling_size_MHz": 0.186, "highest_NQR_line_MHz": 0.04}, "Hg1": {"Vzz_1e21_V_per_m2": -71.1, "asymmetry": 0.18, "Vzz_axis": "along b (towards a neighbouring S)", "isotope": "201Hg", "quadrupole_coupling_size_MHz": 665, "highest_NQR_line_MHz": 334}, "Hg2": {"Vzz_1e21_V_per_m2": 50.0, "asymmetry": 0.42, "Vzz_axis": "at 85° to its shortest bond (to S)", "isotope": "201Hg", "quadrupole_coupling_size_MHz": 468, "highest_NQR_line_MHz": 241}, "Sn": {"Vzz_1e21_V_per_m2": 4.74, "asymmetry": 0.76}, "S1": {"Vzz_1e21_V_per_m2": -16.6, "asymmetry": 0.36, "isotope": "33S", "quadrupole_coupling_size_MHz": 27.8, "highest_NQR_line_MHz": 14.2}, "S2": {"Vzz_1e21_V_per_m2": -15.3, "asymmetry": 0.49, "isotope": "33S", "quadrupole_coupling_size_MHz": 25.6, "highest_NQR_line_MHz": 13.3}, "S3": {"Vzz_1e21_V_per_m2": 10.9, "asymmetry": 0.8, "isotope": "33S", "quadrupole_coupling_size_MHz": 18.3, "highest_NQR_line_MHz": 10.1}, "S4": {"Vzz_1e21_V_per_m2": -14.8, "asymmetry": 0.54, "isotope": "33S", "quadrupole_coupling_size_MHz": 24.9, "highest_NQR_line_MHz": 13.0}}}, "ground_state": {"method": "r²SCAN+rVV10", "program": "dft", "energy_above_hull_meV_per_atom": 0, "magnetic_order": "none"}, "notes_on_the_results": {"notes": ["We haven't compared a gradient at Hg1 and Hg2 with measurement, so the known error doesn't cover it."]}, "run_times": {"this_property": ["r²SCAN+rVV10 single point with electric field gradients (15 atoms, 100 k-points): 26 s on 4 vCPUs (Intel Xeon)."]}}